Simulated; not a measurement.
{"formula": "CuVO3", "space_group": "R-3", "property": "Bader charges", "method": {"name": "r²SCAN, with Bader's analysis of the density", "program": "our DFT code", "known_error": "In our tests on over 100 crystals, our DFT code's and VASP's mean charges of an element differed by 0.01 e in the median, and by about 0.3 e at most, in perchlorates, where our DFT code's match a calculation with all the electrons."}, "notes": ["A Bader charge is not an oxidation state: in a salt it's usually smaller, and in an alloy it also counts how the atoms share the space.", "Our own script averages the atoms' charges, and gives any maximum of the density on a bond between two like atoms of a non-metal or metalloid to those atoms.", "The remaining notes are on the crystal's structure and ground state.", "r²SCAN puts Cu's and Ag's filled d levels too high, so such a compound's gap is typically 0.8 to 1.5 eV too narrow, and can close."], "values": {"mean_charges_e": {"Cu": 1.05, "V": 2.22, "O": -1.09}, "mean_basin_volumes_Å3": {"Cu": 9.5, "V": 6.6, "O": 11.1}}, "structure": {"cell": {"a": 4.929, "c": 14.057}, "sites": [["Cu", "6c", 0, 0, 0.1415], ["V", "6c", 0, 0, 0.3552], ["O", "18f", 0.0078, 0.37, 0.9237]], "relaxed_in": "r²SCAN", "starting_structure": "a calculated one from the Materials Project"}, "ground_state": {"method": "r²SCAN", "program": "our DFT code", "energy_above_hull_meV_per_atom": 0, "magnetic_order": "none"}, "run_times": {"this_property": ["Our DFT code, r²SCAN single point with Bader charges (10 atoms, 432 k-points): 9 s on 4 vCPUs (AMD EPYC)."]}}